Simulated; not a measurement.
{"reaction": "[Al(H₂O)₆]³⁺ + C₅H₇NO₄²⁻ ⇌ [Al(C₅H₈NO₄)(OH)(H₂O)₄]⁺ + H₂O", "what": "Binding of C₅H₇NO₄²⁻, to give Al(III) with 1 × L-glutamate, at a net charge of +1", "ligand": {"name": "L-glutamate", "as_a_neutral_molecule": "C₅H₉NO₄", "SMILES_without_its_movable_protons,_and_with_its_donors_numbered": "[NH2:1][C@@H](CCC([O-:4])=[O:5])C([O-:2])=[O:3]"}, "about": "An equilibrium in water at 25 °C and infinite dilution, of the sort that decides what wet etches, cleans and polishes dissolve and keep in solution. A complex here has one central atom, and is given in its lowest form found, with whatever number of bound waters that has. Ions and ligands are crossed to fill series, so many of these species would really precipitate, polymerise or react further, or form too slowly to be seen, and none of that is considered.", "series": ["Binding of C₅H₇NO₄²⁻, to give M(III) with 1 × L-glutamate, at a net charge of +1", "Binding of L, with a charge of −2, to give Al(III) with 1 × L, at a net charge of +1", "Binding of C₅H₇NO₄²⁻, to give Al(III) with n × L-glutamate, at a net charge of +3 − 2n"], "method": {"solvent": "There are two models of the water, both inside a continuum. The fuller one gives each solute 12 explicit outer waters, beyond any that are bound to its centre. The other has no outer waters. The continuum has no hydrogen bonds, and hydrates small or highly charged ions too weakly, so without outer waters a reaction that neutralises charge is often too favourable by many powers of ten.", "structures": "The learned potential OrbMol-v2, with a cheap continuum and corrections from DFT, searched the number of bound waters, the donors, the protons' places, the shape and the conformation. The lowest forms were then relaxed in B3LYP-D4 by PySCF, in C-PCM water with SMD's radii, with def2-SVP on H to F, def2-TZVP on heavier atoms (less the main groups' f functions), and diffuse functions on N, chalcogens and halogens. They were ranked by their free energy in ωB97M-V, the main method, less 8 kJ/mol for each bound water, which is our estimate of its gain from outer waters. The lowest was given outer waters, as were any close second and any likely form with one or two more bound waters, which may last only among outer ones. The lowest of those was then taken, by that method and the potential's vibrations, or by DFT's own where those were in doubt. It's used in every method. The model with no outer waters uses the form from which that cluster was begun, which needn't be its own lowest. Except under its clusters, a species is described below as it is with no outer waters.", "outer_waters": "The learned potential searched about 250 arrangements of the outer waters on that form, and B3LYP-D4 relaxed the whole of the likeliest cluster in which the solute keeps its protons and ligands. Its vibrations are from one-sided differences of DFT's forces, less the potential's estimate of their anharmonic error. A solute X has the chemical potential of X(H₂O)₁₂, less that of (H₂O)₁₂ at a twelfth of the liquid's concentration. One minimum so stands for the liquid's many arrangements. Bound waters may come off as it relaxes, which leaves more than 12 outer ones, and those further ones are subtracted at water's own chemical potential. The solute's conformation isn't searched again among the waters, so it may keep an inner hydrogen bond that they would really open. A free ligand, or an ion with only water's ligands, usually has the mean of two or three independent searches. Any CCSD(T) value with outer waters is ωB97M-V's, plus what CCSD(T) changes in the reaction without them, in which each proton is for this counted as H₃O⁺ less H₂O. There is none if a species has another form among the waters.", "free_energies": "All methods share the terms for nuclear motion: a rigid rotor with B3LYP-D4's unscaled harmonic vibrations, from differences of its forces, with Grimme's free-rotor entropy for modes under about 100 cm⁻¹. Small imaginary wavenumbers, which waters' nearly free turns often give, count as real. The terms include the spin's multiplicity and the symmetry number, which for a complex and its clusters is that of its donors on the nearest ideal polyhedron, halved if it's chiral and its ligand isn't. A linear complex has the whole molecule's, if that is larger. Other forms, conformers and orbital degeneracy aren't counted. Solutes are at 1 mol/L, and water is the pure liquid.", "energies": "Final energies are single points by PySCF, in the def2-TZVPD basis with density fitting, in SMD's continuum of water at 25 °C, with SMD18's radii for Br and I and at least 2 Å for each metal. Elements past Kr have def2's scalar-relativistic core potentials, and there is no other relativity, no spin–orbit coupling and no counterpoise correction. The second continuum is C-PCM, with 1.2 times the van der Waals radii (1.32 Å for H, and at least 2.4 Å for metals) and no surface tensions. The values in a vacuum are on the same structures. There most ions with two or more negative charges don't bind their last electrons, which only the basis holds in.", "water": "With outer waters, a water molecule's chemical potential is the step from (H₂O)₁₂ to (H₂O)₁₃, by the means of about 16 searches of each. Without them, it's that of one molecule in the continuum, at 55.34 mol/L.", "properties": "Charges, spins and Wiberg's bond orders are of ωB97M-V's orbitals in SMD, in intrinsic atomic orbitals that are built on the free atoms' Hartree–Fock orbitals. The frontier levels are that calculation's too, where the lowest empty one is often a diffuse state, and the dipole is about the centre of mass.", "tests": "Of 464 species that were searched again with twice the starts, 13 came out over 14 kJ/mol lower with outer waters, which is 2.5 powers of ten in a constant, and 13 as much higher. The largest fall was 25 kJ/mol. Of 925 searches of outer waters on ions that had several, 1 ended over 25 kJ/mol above their middle one, or the lower of two. Such a stray is left out, but wouldn't be noticed in a complex with a ligand, which nearly always has only one. In 189 reactions with no outer waters, ωB97M-V/def2-QZVPPD was 2.9 kJ/mol from the main method on average (4.2% of their free energies' mean size). In 189 reactions with no outer waters, ωB97M-V by Psi4 was 0.9 kJ/mol from the main method on average (1.3% of their free energies' mean size).", "runs": "The runs below include those on rival forms, whose warnings needn't apply to the forms that are used."}, "results": [{"model": "with 12 outer waters", "equation": "[Al(H₂O)₆]³⁺ + C₅H₇NO₄²⁻ ⇌ [Al(C₅H₈NO₄)(OH)(H₂O)₄]⁺ + H₂O", "known_error": "Against 553 binding constants that were measured, or follow from measured constants, ωB97M-V's values with 12 outer waters were 2.5 powers of ten off on average (50% of their mean size), with a mean error of +1.8. The other methods' average misses were: PBE0-D3(BJ) 3.3, r²SCAN-D4 2.9, CCSD(T) 2.5 (on 131). Between like-charged cases that differ only in the ion or the ligand, the 2741 changes were off by 67% of their measured mean size, and 92% of the 1754 of a power of ten or more had the right sign. Within one oxidation state, the 2708 changes were off by 67% of their measured mean size, and 92% of the 1736 of a power of ten or more had the right sign. The check of ωB97M-V, whose marks were 2 powers of ten, 50% and 85%, was missed. For the 172 with a ligand that we class, like this one, as binding by two donors, the mean error was +2.3, with a standard deviation of 1.8. For the 22 with this case's charges, the mean error was +1.6, with a standard deviation of 1.7. For the 10 with this ion, the mean error was +3.8, with a standard deviation of 4.7. For the 4 with this ligand, the mean error was +2.7.", "scatter": "Independent searches of one solute's outer waters scatter by about 6 kJ/mol, which here is a standard deviation of about 1.3 in the value.", "log₁₀ K of binding": {"ωB97M-V": 9.5, "PBE0-D3(BJ)": 11.1, "r²SCAN-D4": 10.3}, "agreement": "The 3 methods agree in sign, and span 1.6, or 17% of ωB97M-V's value. They share the structures and the model of the water, whose errors aren't in that spread."}, {"model": "with no outer waters", "equation": "[Al(H₂O)₆]³⁺ + C₅H₇NO₄²⁻ ⇌ [Al(C₅H₈NO₄)(OH)(H₂O)₄]⁺ + H₂O", "known_error": "Against 553 binding constants that were measured, or follow from measured constants, ωB97M-V's values with no outer waters were 9.3 powers of ten off on average (185% of their mean size), with a mean error of +9.3. The other methods' average misses were: PBE0-D3(BJ) 10.0, r²SCAN-D4 10.1, LC-ωPBE-D3(BJ) 10.4, CCSD(T) 9.1 (on 188). Between like-charged cases that differ only in the ion or the ligand, the 2741 changes were off by 121% of their measured mean size, and 93% of the 1754 of a power of ten or more had the right sign. Within one oxidation state, the 2708 changes were off by 120% of their measured mean size, and 93% of the 1736 of a power of ten or more had the right sign. The check of ωB97M-V, whose marks were 2 powers of ten, 50% and 85%, was missed. For the 172 with a ligand that we class, like this one, as binding by two donors, the mean error was +9.8, with a standard deviation of 4.6. For the 22 with this case's charges, the mean error was +14.4, with a standard deviation of 6.3. For the 10 with this ion, the mean error was +20.4, with a standard deviation of 11.9. For the 4 with this ligand, the mean error was +13.5.", "log₁₀ K of binding": {"ωB97M-V": 26.9, "PBE0-D3(BJ)": 28.9, "r²SCAN-D4": 29.3, "LC-ωPBE-D3(BJ)": 27.6}, "agreement": "The 4 methods agree in sign, and span 2.4, or 9% of ωB97M-V's value. They share the structures and the model of the water, whose errors aren't in that spread.", "in_another_continuum": {"ωB97M-V in C-PCM": 42.8}}], "free_energy's_parts_kJ_per_mol": {"ωB97M-V energy in a vacuum": -2596.4, "ωB97M-V SMD solvation": 2410.3, "B3LYP-D4 nuclear motion, with spin and symmetry": 32.6, "total with no outer waters": -153.6, "ωB97M-V change to the model with outer waters": 99.1, "total with 12 outer waters": -54.5}, "species": [{"species": "[Al(H₂O)₆]³⁺", "spin": "singlet", "coordination_number": 6, "shape": "octahedral", "bonds_to_the_centre": [{"donor": "H₂O", "B3LYP-D4_lengths_Å": [1.901, 1.901, 1.902, 1.902, 1.902, 1.903], "ωB97M-V_bond_orders": [0.38, 0.38, 0.38, 0.38, 0.37, 0.38]}], "ωB97M-V_charges_e": {"Al": 1.6, "H₂O, on average": 0.23}, "most_positive_proton": {"on": "O", "ωB97M-V_charge_e": 0.462, "B3LYP-D4_bond_length_Å": 0.973}, "ωB97M-V_levels_eV": {"highest filled": -13.354, "lowest empty": 0.156}, "ωB97M-V_dipole_D": 2.11, "ωB97M-V_SMD_solvation_energy_kJ_per_mol": -1971.8, "B3LYP-D4_zero_point_energy_kJ_per_mol": 400.5, "B3LYP-D4_symmetric_stretch_of_the_bonds_to_the_centre_cm⁻¹": 475, "symmetry_number": 24, "searched": {"relaxations by the learned potential": 264, "constitutions ranked by DFT": 7, "forms that DFT began to relax": 2}, "its_clusters_with_outer_waters": [{"hydrogen_bonds_given_to_the_outer_waters": 12, "hydrogen_bonds_taken_from_them": 1, "ωB97M-V_charge_on_them_e": 1.05, "B3LYP-D4_bonds_to_the_centre_Å": {"H₂O": [1.897, 1.899, 1.904, 1.906, 1.91, 1.936]}, "ωB97M-V_chemical_potential_less_that_with_no_outer_waters_kJ_per_mol": -100.9}, {"hydrogen_bonds_given_to_the_outer_waters": 12, "hydrogen_bonds_taken_from_them": 1, "ωB97M-V_charge_on_them_e": 1.06, "B3LYP-D4_bonds_to_the_centre_Å": {"H₂O": [1.897, 1.903, 1.908, 1.912, 1.913, 1.917]}, "ωB97M-V_chemical_potential_less_that_with_no_outer_waters_kJ_per_mol": -102.1}, {"hydrogen_bonds_given_to_the_outer_waters": 12, "hydrogen_bonds_taken_from_them": 1, "ωB97M-V_charge_on_them_e": 1.04, "B3LYP-D4_bonds_to_the_centre_Å": {"H₂O": [1.903, 1.906, 1.907, 1.907, 1.916, 1.925]}, "ωB97M-V_chemical_potential_less_that_with_no_outer_waters_kJ_per_mol": -100.4}]}, {"species": "C₅H₇NO₄²⁻", "spin": "singlet", "most_positive_proton": {"on": "N", "ωB97M-V_charge_e": 0.292, "B3LYP-D4_bond_length_Å": 1.022}, "ωB97M-V_most_negative_donor's_charge_e": -0.79, "ωB97M-V_levels_eV": {"highest filled": -8.97, "lowest empty": 1.193}, "ωB97M-V_dipole_D": 11.01, "ωB97M-V_SMD_solvation_energy_kJ_per_mol": -866.5, "B3LYP-D4_zero_point_energy_kJ_per_mol": 330.0, "symmetry_number": 1, "searched": {"relaxations by the learned potential": 220, "constitutions ranked by DFT": 1, "forms that DFT began to relax": 5}, "its_clusters_with_outer_waters": [{"hydrogen_bonds_given_to_the_outer_waters": 0, "hydrogen_bonds_taken_from_them": 9, "ωB97M-V_charge_on_them_e": -0.71, "ωB97M-V_chemical_potential_less_that_with_no_outer_waters_kJ_per_mol": -39.1}, {"hydrogen_bonds_given_to_the_outer_waters": 1, "hydrogen_bonds_taken_from_them": 10, "ωB97M-V_charge_on_them_e": -0.72, "ωB97M-V_chemical_potential_less_that_with_no_outer_waters_kJ_per_mol": -47.2}, {"hydrogen_bonds_given_to_the_outer_waters": 1, "hydrogen_bonds_taken_from_them": 10, "ωB97M-V_charge_on_them_e": -0.74, "ωB97M-V_chemical_potential_less_that_with_no_outer_waters_kJ_per_mol": -45.8}]}, {"species": "[Al(C₅H₈NO₄)(OH)(H₂O)₄]⁺", "spin": "singlet", "coordination_number": 6, "shape": "octahedral", "opposite_each_other": ["H₂O and H₂O", "H₂O and OH", "H₂O and carboxyl O (like atom 2) of C₅H₈NO₄"], "bonds_to_the_centre": [{"donor": "carboxyl O (like atom 2) of C₅H₈NO₄", "B3LYP-D4_lengths_Å": [1.914], "ωB97M-V_bond_orders": [0.4]}, {"donor": "OH", "B3LYP-D4_lengths_Å": [1.787], "ωB97M-V_bond_orders": [0.58]}, {"donor": "H₂O", "B3LYP-D4_lengths_Å": [1.934, 1.943, 1.971, 1.975], "ωB97M-V_bond_orders": [0.36, 0.36, 0.32, 0.33]}], "ωB97M-V_charges_e": {"Al": 1.47, "C₅H₈NO₄": -0.35, "H₂O, on average": 0.13, "OH": -0.62}, "the_ligands'_movable_protons_are_on": {"amine N": 1}, "most_positive_proton": {"on": "O", "ωB97M-V_charge_e": 0.447, "B3LYP-D4_bond_length_Å": 0.972}, "ωB97M-V_levels_eV": {"highest filled": -10.213, "lowest empty": 0.532}, "ωB97M-V_dipole_D": 13.86, "ωB97M-V_SMD_solvation_energy_kJ_per_mol": -397.2, "B3LYP-D4_zero_point_energy_kJ_per_mol": 680.6, "symmetry_number": 1, "searched": {"relaxations by the learned potential": 264, "constitutions ranked by DFT": 32, "forms that DFT began to relax": 9}, "other_forms": [{"form": "[Al(C₅H₇NO₄)(H₂O)₃]⁺", "spin": "singlet", "shape": "octahedral", "donors": {"amine N of C₅H₇NO₄": 1, "carboxyl O (like atom 4) of C₅H₇NO₄": 1, "carboxyl O (like atom 2) of C₅H₇NO₄": 1, "H₂O": 3}, "free_energy_above_it_with_no_outer_waters_kJ_per_mol": {"ωB97M-V": -13.8, "PBE0-D3(BJ)": -10.3, "r²SCAN-D4": 4.6, "LC-ωPBE-D3(BJ)": -22.6}}, {"form": "[Al(C₅H₈NO₄)(OH)(H₂O)₃]⁺", "spin": "singlet", "shape": "octahedral", "donors": {"carboxyl O (like atom 4) of C₅H₈NO₄": 1, "carboxyl O (like atom 2) of C₅H₈NO₄": 1, "OH": 1, "H₂O": 3}, "the_ligands'_movable_protons_are_on": {"amine N": 1}, "free_energy_above_it_with_no_outer_waters_kJ_per_mol": {"ωB97M-V": -0.8, "PBE0-D3(BJ)": 7.1, "r²SCAN-D4": 8.6, "LC-ωPBE-D3(BJ)": -0.4}}], "B3LYP-D4_harmonic_wavenumbers_cm⁻¹": "12 38 61 86 101 127 150 159 171 173 182 188 217 223 241 244 248 265 270 284 294 308 336 346 369 401 406 409 431 445 452 457 485 516 561 615 643 651 678 698 725 738 747 768 796 835 875 908 971 976 986 1000 1038 1045 1082 1098 1143 1210 1242 1325 1348 1366 1394 1428 1434 1466 1470 1482 1529 1573 1574 1585 1594 1640 1646 1675 2687 2735 3061 3066 3094 3108 3115 3129 3394 3474 3487 3743 3784 3792 3795 3814 3849", "B3LYP-D4_atoms_Å": "Al 0.000 0.000 0.000; N -3.724 -2.761 -2.572; C -3.619 -1.660 -1.561; C -4.159 -2.115 -0.204; C -4.765 -0.979 0.644; C -3.722 0.018 1.123; O -3.053 -0.282 2.156; O -3.540 1.072 0.443; C -2.172 -1.138 -1.615; O -1.571 -0.967 -0.508; O -1.697 -0.896 -2.742; H -4.704 -3.037 -2.720; H -3.205 -3.603 -2.279; H -4.242 -0.844 -1.958; H -4.966 -2.839 -0.392; H -3.374 -2.646 0.355; H -5.534 -0.457 0.055; H -5.246 -1.435 1.522; O 1.508 1.183 0.460; O 1.124 -1.387 0.095; O 0.378 0.425 -1.891; O -0.522 -0.111 1.859; O -1.069 1.622 0.015; H -3.340 -2.460 -3.479; H 2.314 0.746 0.782; H 1.348 1.944 1.043; H 0.816 -2.199 -0.327; H -0.301 -0.057 -2.450; H 1.255 0.142 -2.199; H -0.147 -0.884 2.309; H -1.528 -0.120 2.043; H -1.027 2.171 -0.784; H -2.059 1.486 0.233", "forms_compared_with_outer_waters": {"about": "Each is from its own search, and as DFT left it. Their free energies are by ωB97M-V and the learned potential's vibrations, and are unsure by about 10 kJ/mol. ", "forms": [{"form": "[Al(C₅H₈NO₄)(OH)(H₂O)₄]⁺", "spin": "singlet", "shape": "octahedral", "donors": {"carboxyl O (like atom 2) of C₅H₈NO₄": 1, "H₂O": 4, "OH": 1}, "the_ligands'_movable_protons_are_on": {"amine N": 1}, "free_energy_kJ_per_mol": 0}, {"form": "[Al(C₅H₇NO₄)(H₂O)₃]⁺", "spin": "singlet", "shape": "octahedral", "donors": {"amine N of C₅H₇NO₄": 1, "carboxyl O (like atom 4) of C₅H₇NO₄": 1, "carboxyl O (like atom 2) of C₅H₇NO₄": 1, "H₂O": 3}, "free_energy_kJ_per_mol": 9}]}, "its_clusters_with_outer_waters": [{"hydrogen_bonds_given_to_the_outer_waters": 7, "hydrogen_bonds_taken_from_them": 6, "ωB97M-V_charge_on_them_e": 0.15, "B3LYP-D4_bonds_to_the_centre_Å": {"carboxyl O (like atom 2) of C₅H₈NO₄": [1.938], "OH": [1.831], "H₂O": [1.901, 1.932, 1.933, 1.952]}, "ωB97M-V_chemical_potential_less_that_with_no_outer_waters_kJ_per_mol": -55.1}], "the_first_cluster's_B3LYP-D4_atoms_Å": "Al 0.000 0.000 0.000; N -3.324 -2.895 -2.873; C -3.338 -1.534 -2.262; C -4.281 -1.524 -1.057; C -4.831 -0.142 -0.659; C -3.820 0.758 0.033; O -3.517 0.490 1.237; O -3.313 1.726 -0.604; C -1.884 -1.113 -1.992; O -1.593 -0.736 -0.824; O -1.067 -1.153 -2.949; H -4.294 -3.193 -3.119; H -2.913 -3.595 -2.205; H -3.712 -0.846 -3.037; H -5.150 -2.142 -1.326; H -3.797 -2.015 -0.202; H -5.231 0.366 -1.547; H -5.660 -0.307 0.045; O 1.554 0.940 0.716; O 0.556 -1.654 0.554; O 0.980 -0.094 -1.664; O -0.946 0.297 1.622; O -0.655 1.742 -0.518; H -2.771 -2.915 -3.751; H 2.369 0.429 0.991; H 1.391 1.616 1.392; H 1.013 -2.162 -0.129; H 0.419 -0.550 -2.343; H 1.878 -0.535 -1.622; H -0.781 -0.267 2.432; H -1.936 0.443 1.541; H -0.325 2.163 -1.364; H -1.650 1.830 -0.518; O -2.092 -4.600 -1.036; H -2.594 -5.391 -0.791; H -1.898 -4.134 -0.175; O -3.673 2.156 -3.306; H -3.558 1.961 -2.346; H -2.849 1.842 -3.729; O 3.398 -1.150 -1.373; H 3.444 -2.107 -1.524; H 3.575 -1.031 -0.412; O -3.612 -1.971 2.394; H -3.466 -1.792 3.335; H -3.650 -1.077 1.967; O 3.642 -0.569 1.337; H 3.201 -1.181 1.981; H 4.419 -0.199 1.783; O 1.886 -2.073 2.749; H 1.365 -1.970 1.886; H 2.045 -3.024 2.854; O -5.981 -3.591 -3.621; H -6.032 -4.203 -4.372; H -6.492 -4.024 -2.919; O -0.465 -1.115 3.826; H -1.100 -1.847 3.864; H 0.398 -1.538 3.597; O -1.463 -3.344 1.266; H -2.200 -2.822 1.659; H -0.761 -2.687 1.024; O -1.230 1.226 -4.440; H -1.139 0.329 -4.058; H -1.092 1.128 -5.394; O 0.113 2.922 -2.770; H -0.286 2.341 -3.463; H 1.071 2.858 -2.905; O -1.654 -2.542 -5.275; H -1.257 -1.984 -4.571; H -1.005 -3.243 -5.436"}], "run_times": ["a search by a learned potential (OrbMol-v2, with a cheap continuum), with single points by B3LYP-D4 in C-PCM water in PySCF, 2 runs (3 to 22 atoms): 18 to 154 s each on 8 vCPUs (AMD EPYC).", "relaxation of the likeliest forms by B3LYP-D4 in C-PCM water, in PySCF, 2 runs (17 to 19 atoms): 181 to 288 s each on 8 vCPUs (AMD EPYC).", "a search by a learned potential (OrbMol-v2, with a cheap continuum), with single points and forces by B3LYP-D4 in C-PCM water in PySCF (22 atoms): 209 s on 8 vCPUs (AMD EPYC).", "relaxation of the likeliest forms by B3LYP-D4 in C-PCM water, in PySCF (3 atoms): 17 s on 4 vCPUs (AMD EPYC).", "vibrations by B3LYP-D4 in C-PCM water, in PySCF (3 atoms): 5 s on 4 vCPUs (AMD EPYC).", "def2-TZVPD single points in PySCF, in four functionals in SMD water, and in ωB97M-V also in C-PCM and a vacuum, 7 runs (3 to 19 atoms): 11 to 434 s each on 4 vCPUs (AMD EPYC).", "vibrations by B3LYP-D4 in C-PCM water, in PySCF, 4 runs (17 to 30 atoms): 266 to 1,631 s each on 16 vCPUs (AMD EPYC, Intel Xeon).", "a search of outer waters by a learned potential (OrbMol-v2, with a cheap continuum), 8 runs (53 to 69 atoms): 602 to 1,475 s each on 32 vCPUs (AMD EPYC, Intel Xeon).", "relaxation with outer waters by B3LYP-D4 in C-PCM water, in PySCF, 6 runs (53 to 55 atoms): 729 to 1,426 s each on 16 vCPUs (AMD EPYC, Intel Xeon).", "vibrations with outer waters by B3LYP-D4 in C-PCM water, in PySCF, 16 runs (53 to 69 atoms): 1,519 to 4,416 s each on 32 vCPUs (AMD EPYC, Intel Xeon).", "def2-TZVPD single points in PySCF, in three functionals in SMD water, 6 runs (53 to 55 atoms): 827 to 2,255 s each on 16 vCPUs (AMD EPYC, Intel Xeon).", "a search by a learned potential (OrbMol-v2, with a cheap continuum), with single points by B3LYP-D4 in C-PCM water in PySCF (17 atoms): 163 s on 16 vCPUs (AMD EPYC).", "a search by a learned potential (OrbMol-v2, with a cheap continuum), with single points and forces by B3LYP-D4 in C-PCM water in PySCF (33 atoms): 1,386 s on 16 vCPUs (AMD EPYC).", "relaxation of the likeliest forms by B3LYP-D4 in C-PCM water, in PySCF (33 atoms): 779 s on 16 vCPUs (AMD EPYC).", "def2-TZVPD single points in PySCF, in four functionals in SMD water, and in ωB97M-V also in C-PCM and a vacuum, 4 runs (27 to 33 atoms): 769 to 1,174 s each on 8 vCPUs (AMD EPYC, Intel Xeon).", "vibrations by B3LYP-D4 in C-PCM water, in PySCF (33 atoms): 1,075 s on 32 vCPUs (AMD EPYC).", "relaxation with outer waters by B3LYP-D4 in C-PCM water, in PySCF, 2 runs (63 to 69 atoms): 929 to 1,647 s each on 32 vCPUs (AMD EPYC).", "def2-TZVPD single points in PySCF, in three functionals in SMD water, 2 runs (63 to 69 atoms): 1,362 to 1,721 s each on 32 vCPUs (AMD EPYC)."]}